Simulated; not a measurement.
{"formula": "Fe2CuGa", "space_group": "P4/mmm", "property": "relaxed structure and formation energy", "method": {"name": "r²SCAN", "program": "our DFT code", "known_error": "On magnetic metals in our tests, it missed measured formation enthalpies by 0.08 eV per atom and volumes by 2% on average. Its competing phases and elements may have used any of our builds. Put on one zero, their energies agreed within 0.13 meV per atom in nine of ten, but about one magnetic run in fifty ended in another state."}, "notes": ["A learned potential took the relaxation's first steps, and DFT finished it. No distortion of lower symmetry was looked for, except any that an order of spins or orbitals brings, so the crystal may be unstable against one.", "The hull is built from a list of measured and predicted phases of these elements, in the same method. Most of those were relaxed by a learned potential and then loosely by DFT, which in a few left the potential's cell as it was.", "In our tests the cohesive energies of 22 transition metals missed by 0.4 eV per atom on average, and a compound carries its elements' errors in proportion.", "The states at the Fermi level are averaged over about 0.1 eV.", "The formation energy is relative to ferromagnetic bcc Fe, fcc Cu and α-Ga.", "Our list of phases has no other structure of this formula, so none was compared.", "r²SCAN puts the magnetic metals Cr, Fe and Co too low in energy beside many of their compounds, so one that has been made can seem unstable, most of all where that element is among its competing phases. In our tests, the formation energies of CoSb, Co₂P, Zr₂Co, HfCo₂, FeGe, FeSi and Cr₃Si lay about 0.1 to 0.2 eV per atom above measured ones, but those of Pt's alloys with Cr or Fe (CrPt₃, FePt, FePt₃ and Fe₃Pt) lay about as far below.", "r²SCAN can give a metal moments that are too large, or that the real one lacks, and can choose the wrong order."], "values": {"formation_energy_eV_per_atom": -0.064, "energy_above_hull_meV_per_atom": 56, "cohesive_energy_eV_per_atom": 4.08, "band_gap_eV": 0.0, "states_at_fermi_level_per_eV_per_atom": 0.44, "unenhanced_sommerfeld_coefficient_mJ_per_K2_per_mol_of_atoms": 1.03, "density_g_per_cm3": 8.33, "volume_Å3_per_atom": 12.21, "magnetic_order": "ferromagnetic", "kind_of_order_is_decided_in_this_method": true, "net_moment_μB_per_formula_unit": 5.09, "dimensions_of_bonding": 3, "is_polar": false, "nearest_neighbours_Å": {"Cu–Ga": 2.51, "Fe–Fe": 2.51}, "neighbours": {"Fe": "4 Fe at 2.51 Å, 4 Cu at 2.63 Å and 4 Ga at 2.63 Å [cuboctahedron]", "Cu": "4 Ga at 2.51 Å and 8 Fe at 2.63 Å [cuboctahedron]", "Ga": "4 Cu at 2.51 Å and 8 Fe at 2.63 Å [cuboctahedron]"}, "shortest_distances_of_other_pairs_Å": {"Cu–Cu": 3.55, "Ga–Ga": 3.55}, "lowest_mixture_of_other_formulas": [{"formula": "Fe3Ga", "space_group": "Pm-3m", "share_of_atoms": 0.667, "formation_energy_eV_per_atom": -0.126, "structure_is_from": "the Materials Project"}, {"formula": "Cu3Ga", "space_group": "P6_3/mmc", "share_of_atoms": 0.333, "formation_energy_eV_per_atom": -0.105, "structure_is_from": "the Materials Project"}], "energy_above_that_mixture_meV_per_atom": 56}, "measured": ["Measured on Fe2CuGa (F-43m): saturation moment per atom 0.9 μB (polycrystal, 5 K, SQUID magnetometry at 5 T).", "Measured on Fe2CuGa (F-43m): saturation moment per atom 0.85 μB (polycrystal, 5 K, SQUID magnetometry at 5 T)."], "structure": {"cell": {"a": 3.551, "c": 3.873}, "sites": [["Fe", "2e", 0, 0.5, 0.5], ["Cu", "1a", 0, 0, 0], ["Ga", "1c", 0.5, 0.5, 0]], "relaxed_in": "r²SCAN", "before_relaxation": {"source": "a calculated one from the Alexandria database", "space_group": "P4/mmm", "cell": {"a": 3.585, "c": 3.838}, "sites": [["Fe", "2e", 0, 0.5, 0.5], ["Cu", "1a", 0, 0, 0], ["Ga", "1c", 0.5, 0.5, 0]]}}, "repeats": [{"of": "relaxation and ground state", "report": ["VASP relaxed Fe₂CuGa again in r²SCAN, from our DFT code's structure but with its own starting spins, with VASP's own PAW files and energies of the elements. Our DFT code's values are in brackets.", "It has space group P4/mmm, with a = 3.548 Å (3.551 Å), c = 3.874 Å (3.873 Å).", "Formation energy: −0.063 eV per atom (−0.064).", "Volume: 12.19 Å³ per atom (12.21).", "Gap: 0.00 eV (0.00).", "Net moment: 5.09 μB per formula unit (5.09).", "Largest site moment: 2.71 μB (2.71).", "Magnetism: ferromagnetic, with a net moment of 5.09 μB per formula unit (μ₀M = 1.215 T). The moments within atomic spheres, whose radii are about 0.4 of each atom's shortest bond and so grow with it, are Fe 2.71, Ga −0.10 μB.", "This is the lowest state found from 11 collinear starts. On the structure relaxed from parallel spins, rougher runs with fewer k-points give the states these energies in meV per Fe, by the share of Fe–Fe pairs that are opposed: parallel, 0; none at 2.51 Å, none at 3.54 Å and half at 3.89 Å, +32; none at 2.51 Å, none at 3.54 Å and all at 3.89 Å, +55; half at 2.51 Å, half at 3.54 Å and none at 3.89 Å, +223; all at 2.51 Å, none at 3.54 Å and none at 3.89 Å, +479. With each relaxed and with the full k-points, the best other state of short period (none at 2.51 Å, none at 3.54 Å and all at 3.89 Å) lies 56 meV per Fe higher. An order that turns over less often, as with two layers up and two down, or unevenly, as with one spin in four, lies closer to parallel spins, at +32 meV per Fe in the rougher runs, but isn't counted as the best other state. The list leaves out further states, from +255 up."], "run_times": {"this_calculation": ["The learned potential PET-OMat, finite-difference Hessian to precondition DFT's relaxation, 7 runs: from 8 s to 16 s (both of those: 8 atoms) on 4 vCPUs, summing to 88 s."]}}], "run_times": {"relaxation_and_ground_state": ["The learned potential PET-OMat, first guess at the structure, which DFT may not use (4 atoms): 8 s on 4 vCPUs (AMD EPYC).", "Our DFT code, r²SCAN single point, 14 runs: from 5 s (4 atoms, 192 k-points, spin-polarised) to 35 s (16 atoms, 256 k-points, spin-polarised, light settings) on 4 vCPUs, summing to 4.6 min.", "Our DFT code, r²SCAN relaxation (4 atoms, 768 k-points, spin-polarised, 5 steps): 14 s on 4 vCPUs (Intel Xeon).", "Our DFT code, r²SCAN relaxation, 6 runs (spin-polarised): from 11 s (8 atoms, 384 k-points, 6 steps) to 28 s (8 atoms, 968 k-points, 4 steps) on 16 vCPUs, summing to 1.9 min.", "Our DFT code, r²SCAN single point with band energies (4 atoms, 4,056 k-points, bands at 382 k-points, spin-polarised): 10 s on 16 vCPUs (AMD EPYC).", "Together these used 52 vCPU-minutes."]}}